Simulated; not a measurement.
{"formula": "Sr3ZnAs3", "space_group": "Cmce", "property": "electric field gradients and quadrupole couplings", "method": {"name": "r²SCAN+rVV10", "program": "dft", "known_error": "In our tests on 74 crystals, 83 quadrupole couplings of various elements lay typically 10% from the measured ones, and within 25% four times in five, though small ones can be far off."}, "notes": ["The gradients are for atoms at rest. Vzz is the tensor's principal value of largest size. A coupling is the size of eQVzz/h, for the isotope's tabulated quadrupole moment Q (Stone, IAEA, INDC(NDS)-0833, 2021). A site's number counts its element's sites in the structure's order."], "caution": "Some of these results are doubtful; see the notes after them.", "structure": {"cell": {"a": 19.09, "b": 6.457, "c": 12.738}, "sites": [["Sr", "8f", 0, 0.1939, 0.1459], ["Sr", "16g", 0.1736, 0.2029, 0.8693], ["Zn", "8d", 0.4157, 0, 0], ["As", "8f", 0, 0.2144, 0.393], ["As", "16g", 0.1608, 0.2106, 0.6194]], "relaxed_in": "r²SCAN+rVV10", "starting_structure": "a calculated one from the Alexandria database"}, "values": {"sites": {"Sr1": {"Vzz_1e21_V_per_m2": 2.32, "asymmetry": 0.62, "isotope": "87Sr", "quadrupole_coupling_size_MHz": 17.1, "highest_NQR_line_MHz": 2.76}, "Sr2": {"Vzz_1e21_V_per_m2": 1.8, "asymmetry": 0.62, "isotope": "87Sr", "quadrupole_coupling_size_MHz": 13.2, "highest_NQR_line_MHz": 2.14}, "Zn": {"Vzz_1e21_V_per_m2": -0.88, "asymmetry": 0.53, "isotope": "67Zn", "quadrupole_coupling_size_MHz": 2.6, "highest_NQR_line_MHz": 0.744}, "As1": {"Vzz_1e21_V_per_m2": -7.38, "asymmetry": 0.26, "Vzz_axis": "at 82° to its shortest bond (to Zn)", "isotope": "75As", "quadrupole_coupling_size_MHz": 55.5, "highest_NQR_line_MHz": 28.1}, "As2": {"Vzz_1e21_V_per_m2": 9.62, "asymmetry": 0.21, "Vzz_axis": "towards a neighbouring Zn", "isotope": "75As", "quadrupole_coupling_size_MHz": 72.3, "highest_NQR_line_MHz": 36.4}}}, "ground_state": {"method": "r²SCAN+rVV10", "program": "dft", "energy_above_hull_meV_per_atom": 64, "magnetic_order": "none"}, "notes_on_the_results": {"notes": ["By Löwdin's projections, As1's p orbital along the axis of Vzz holds 1.42 electrons, and the two across it 1.37 each on average; As2's p orbital along the axis of Vzz holds 1.30 electrons, and the two across it 1.39 each on average. These counts move charge from anions to cations, so they compare only between sites with like neighbours, and to about 0.03 electron. In our tests an imbalance of under 0.2 electron followed the gradient poorly.", "At Sr1, Sr2 and Zn, a coarser mesh of k-points may change the gradient by up to a quarter, or by 0.04 × 10²¹ V/m² where it is small.", "The remaining notes are on the crystal's structure and ground state.", "The ground state's Fermi level lies about 0.5 eV below a gap of about 1.0 eV, with 4 holes between them for every 28 atoms."]}, "run_times": {"this_property": ["r²SCAN+rVV10 single point with electric field gradients, 2 runs (28 atoms): 1.9 min (80 k-points) and 2.0 min (120 k-points) on 16 vCPUs (Intel Xeon).", "r²SCAN+rVV10 single point (28 atoms, 120 k-points): 40 s on 16 vCPUs (AMD EPYC).", "Together these used 74 vCPU-minutes."]}}